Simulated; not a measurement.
{"formula": "In2Rh3O8", "space_group": "C2/m", "property": "Bader charges", "method": {"name": "r²SCAN, with Bader's analysis of the density", "program": "our DFT code", "known_error": "In our tests on over 100 crystals, our DFT code's and VASP's mean charges of an element differed by 0.01 e in the median, and by about 0.3 e at most, in perchlorates, where our DFT code's match a calculation with all the electrons."}, "notes": ["Sites are numbered by element in the order of the structure's list, and are given only where an element's atoms differ by 0.05 e or more.", "A Bader charge is not an oxidation state: in a salt it's usually smaller, and in an alloy it also counts how the atoms share the space.", "Our own script averages the atoms' charges, and gives any maximum of the density on a bond between two like atoms of a non-metal or metalloid to those atoms.", "Electrons between the atoms, as in an electride, count as an atom's unless the density has a maximum there.", "The remaining notes are on the crystal's structure and ground state.", "Without a U, r²SCAN can turn an insulating oxide or halide with moments into a metal.", "r²SCAN can give a metal moments that are too large, or that the real one lacks, and can choose the wrong order."], "values": {"mean_charges_e": {"In": 1.96, "Rh": 1.46, "O": -1.04}, "charges_of_unlike_sites_e": {"Rh1": 1.41, "Rh2": 1.49, "O1": -0.99, "O2": -1.01, "O3": -1.08}, "mean_basin_volumes_Å3": {"In": 13.3, "Rh": 11.2, "O": 11.8}}, "structure": {"cell": {"a": 10.692, "b": 6.047, "c": 5.06, "beta": 109.23}, "sites": [["In", "4i", 0.2795, 0, 0.8452], ["Rh", "2a", 0, 0, 0], ["Rh", "4h", 0, 0.2538, 0.5], ["O", "4i", 0.1065, 0, 0.4183], ["O", "4i", 0.3935, 0, 0.575], ["O", "8j", 0.1199, 0.2233, 0.9001]], "relaxed_in": "r²SCAN", "starting_structure": "a calculated one from the Alexandria database"}, "ground_state": {"method": "r²SCAN", "program": "our DFT code", "energy_above_hull_meV_per_atom": 50, "magnetic_order": "ferromagnetic"}, "run_times": {"this_property": ["Our DFT code, r²SCAN single point with Bader charges (13 atoms, 576 k-points, spin-polarised): 43 s on 16 vCPUs (AMD EPYC)."]}}